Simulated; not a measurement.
{"formula": "TeSO5", "space_group": "P-1", "property": "band gap", "method": {"name": "HSE06, without phonons or spin–orbit coupling, but for the values that name the coupling", "program": "dft"}, "notes": ["HSE06's band edges were sought on its k-mesh, at points where the ground state's bands lie at or near their edges, and where its own levels pointed to a narrower gap. So a place that symmetry doesn't fix is usually taken from those bands, and is only rough.", "The change that spin–orbit coupling makes to the gap is from HSE06 made self-consistent with it.", "HSE06's band edges weren't searched for again with the coupling, so its gap with that may really be narrower.", "Coordinates of k are in the reciprocal axes of the conventional cell."], "caution": "The crystal's structure or ground state is in some doubt; see the notes after the results.", "structure": {"cell": {"a": 8.175, "b": 8.328, "c": 11.792, "alpha": 82.3, "beta": 71.02, "gamma": 81.26}, "sites": [["Te", "2i", 0.0516, 0.2233, 0.2242], ["Te", "2i", 0.0714, 0.8195, 0.1577], ["Te", "2i", 0.4039, 0.2533, 0.3458], ["Te", "2i", 0.4321, 0.6904, 0.2626], ["S", "2i", 0.1869, 0.3448, 0.601], ["S", "2i", 0.2234, 0.8304, 0.5237], ["S", "2i", 0.2468, 0.388, 0.9565], ["S", "2i", 0.3087, 0.8962, 0.8799], ["O", "2i", 0.0293, 0.8614, 0.5887], ["O", "2i", 0.0819, 0.4856, 0.6545], ["O", "2i", 0.1108, 0.1892, 0.6717], ["O", "2i", 0.1246, 0.9221, 0.8781], ["O", "2i", 0.1403, -0.0041, 0.2154], ["O", "2i", 0.1725, 0.3394, 0.4757], ["O", "2i", 0.1711, 0.5264, 0.0252], ["O", "2i", 0.1991, 0.2313, 0.0376], ["O", "2i", 0.2009, 0.3832, 0.8478], ["O", "2i", 0.2284, 0.6719, 0.2203], ["O", "2i", 0.2583, 0.2749, 0.2438], ["O", "2i", 0.2417, 0.7012, 0.4413], ["O", "2i", 0.2905, 0.9751, 0.4521], ["O", "2i", 0.304, 0.878, 0.0087], ["O", "2i", 0.3024, 0.769, 0.6184], ["O", "2i", 0.3727, 0.3243, 0.5869], ["O", "2i", 0.3914, 0.7377, 0.8286], ["O", "2i", 0.4085, 0.0259, 0.8118], ["O", "2i", 0.446, 0.3749, 0.917], ["O", "2i", 0.4547, 0.4713, 0.3196]], "relaxed_in": "r²SCAN+rVV10", "starting_structure": "a calculated one from the Materials Project"}, "values": {"band_gap_eV": 4.95, "gap_type": "indirect", "valence_top_at": "zone-boundary point k = (0.5, 0, 0.5)", "conduction_bottom_at": "near k = (0.23, 0.31, −0.19)", "least_direct_gap_eV": 5.03, "least_direct_gap_at": "near k = (0.26, 0.36, −0.15)", "band_gap_with_spin_orbit_eV": 4.74, "gap_type_with_spin_orbit": "indirect, but nearly direct", "least_direct_gap_with_spin_orbit_eV": 4.77}, "ground_state": {"method": "r²SCAN+rVV10", "program": "dft", "energy_above_hull_meV_per_atom": 0, "band_gap_eV": 3.97, "band_gap_with_spin_orbit_eV": 3.78, "magnetic_order": "none"}, "notes_on_the_results": {"notes": ["The remaining notes are on the crystal's structure and ground state.", "The ground state's band edges weren't searched for again with spin–orbit coupling, so its gap with that may be too wide."], "on_the_method": {"known_error": "In our tests on crystals other than halides to which it gave 4 to 6 eV, HSE06 missed 14 measured band gaps by 0.4 eV on average, nearly always too narrow, and 28 edges of absorption by as much, either way."}}, "run_times": {"this_property": ["HSE06 single point with band energies, 2 runs (56 atoms): 44 s (12 k-points, bands at 4 k-points) and 1.8 min (8 k-points, bands at 2 k-points) on 32 vCPUs (AMD EPYC).", "HSE06+SOC single point with band energies (56 atoms, 8 k-points, bands at 2 k-points): 23 min on 32 vCPUs (Intel Xeon).", "Together these used 13 vCPU-hours."]}}